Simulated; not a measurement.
{"film": "amorphous In–Ga–Zn oxide (In:Ga:Zn = 3:1:2)", "defect": "one added H", "series": "Added H atoms in amorphous In–Ga–Zn oxide (In:Ga:Zn = 3:1:2), from site to site", "method": "Plane-wave PAW DFT in our DFT code, at the one k-point (¼, ¼, ¼) and at the film's own fixed lattice. r²SCAN found the structures, with the middle of a smooth cutoff at 330 eV in the searches and then at 540 eV. HSE06, DD-PBE0 and HISS are single points at those structures, at 510 eV. DD-PBE0 has 1/ε∞ = 0.26 of exact exchange, by the film's calculated ε∞, and HISS is a double range-separated hybrid. An even number of electrons was relaxed without spin, and then tested for a lower magnetic state in r²SCAN, but in the hybrids only at saddles with a narrow gap. \"HSE06, relaxed\" is no single point, but has each structure converged again in HSE06. At each charge DFT relaxed starting structures about the site, and for a full shell that stayed there a learned potential proposed more. The lowest form at the site was taken, which needn't be the lowest in the cell. Where hops were searched, it then settled, step by step, into any lower minimum that it reaches with its electrons kept, either over less than 0.2 eV or, if that minimum is no hop away, by a way no higher than its lowest hop. Values are for the settled form unless they say otherwise. H was searched throughout one sphere, of radius 3.5 Å about an O, so its forms lie at different places. At +1 it's a hydroxyl. At −1 it was searched as H⁻ on metal, and separately as a hydroxyl beside two electrons that metals trap within 4.2 Å of the H, and a level takes the lower of those in each method unless it says otherwise. That second search mostly began by drawing two metals together as the O between them made way. It had no learned potential, hops or settling, so how fast its form arises is unknown, and charge 0 wasn't started from it. A formation energy has the Fermi level at the conduction edge, counts O from ½O₂ and H from ½H₂ at rest, and has Kumagai and Oba's correction for a charge's images. A level (q/q′) is the Fermi level at which those charges tie. Levels are counted from the same method's conduction edge in the perfect cell, with its atoms at rest, so a negative one is in the gap and a positive one in the band. That edge is at Γ, from a 2×2×2 mesh. Electrons that spread over more than a quarter of the atoms are the band's, and give no value. Atoms' shares and charges, lengths and harmonic wavenumbers are r²SCAN's. A free energy adds the ideal gas and three modes for each atom that comes or goes, and no other change in the film's vibrations or edges. To see whether the glass itself had relaxed, each full shell's form was undone, with any missing O put back in the best of up to 25 holes. A form one hop away wasn't, and may include such a gain. It's the end of one of the lowest few hops, and others may end lower. In, Ga and Zn count as bonded to O within 2.65, 2.35 and 2.5 Å, and to H within 2.45, 2.2 and 2.25. A bond to O is broken or made if it passes that by 0.15 Å on both sides. Coordinates are in Å from the O, the vacant site, the H or the middle of two H.", "film's_making": "The film is modelled by 7 cubic, periodic and stoichiometric cells of 168 atoms, with no surface and no hydrogen of their own. A learned potential cooled each from a melt, at 10 K/ps from 1,900 to 700 K, at no pressure. 1 more of this film's cells was dropped for beginning to crystallise. r²SCAN relaxed the cells to zero pressure, though a cube keeps a shear stress of about 1 GPa, and aged them: it put a vacancy (neutral, and +2) or a proton at each O, or a hydride beside each metal atom, relaxed, undid that and relaxed again, and kept any form that was over 0.04 eV lower with no O–O or metal–metal bond. A wider search can still find lower ones. A sputtered or ALD film isn't made so, and its structure may differ.", "known_errors": "At 34 sites r²SCAN's search was repeated with twice the effort and another seed. Of their 60 forms, 49 kept their energy within 0.05 eV. Seven came out lower, by up to 0.4 eV (about 30% of r²SCAN's gap), and four higher, by up to 0.75. Forms in five compositions were relaxed again in cells eight times as large, in r²SCAN at the lower cutoff and with no new search. Some bare vacancies then gave their electrons to the band, and fell by 0.4 to 1.5 eV (30% of r²SCAN's gap or more), so the small cell can hold forms that a film wouldn't. They were all three neutral ones whose filled level lay within 0.3 eV of the conduction edge, three of 13 from there to 0.7, and seven of nine at +1 within 0.6, but none of 13 deeper forms. With electrons kept at the defect, 39 levels moved by 0.05 eV (root mean square; 4% of that gap), and 81 formation energies by 0.06, but 20 others, in which more than five atoms move over 0.5 Å, by 0.18 (15%). At the same structures, 16 r²SCAN levels differed in VASP by 0.04 eV, and 40 formation energies by 0.07 (root mean squares; 3 and 5% of the gap). From each method's conduction edge, 29 levels lay on average 0.57 eV higher in r²SCAN than in the RPA with G₀W₀'s edge, and 0.40 higher in HSE06 (19 and 14% of G₀W₀'s gap). DD-PBE0's and HISS's differed from the RPA's by 2 and 5% of it (root mean squares), though their gaps are 17% wider. Those tests were made before the hydroxyl was searched at −1. With about twice the starts its energy stayed within 0.05 eV at 17 of 24 sites, fell at six, by up to 0.3 eV (about 25% of r²SCAN's gap), and rose at one, by 0.4. A site then also starts from the whole cell's other minima, which lowered about one in eight, by a median of 0.3 eV and up to 1.2. Others may be missed by as much. In cells eight times as large, 20 forms with two electrons trapped beside one H were relaxed again too. Five of the nine whose filled level lay over r²SCAN's conduction edge or within 0.3 eV of it gave them to the band, but none of 11 deeper ones. With their electrons kept, their levels moved by 0.05 eV (root mean square; 3% of r²SCAN's gap). With the hydroxyl, 13 r²SCAN levels differed in VASP by 0.02 eV (2% of the gap), and 11 lay on average 0.57 eV over the RPA's, HSE06's 0.36 over, DD-PBE0's 0.04 under and HISS's 0.06 over (19, 12, 1 and 2% of G₀W₀'s gap). The correction for images puts its whole charge at the H, which by a model of two point charges lowers its level by about 0.02 eV.", "lab_check": "We found no measured thermodynamic level or formation energy of this defect in an amorphous film, so those and their trends with composition are unchecked. r²SCAN and HSE06 make H a shallow donor in crystalline ZnO, In₂O₃ and β-Ga₂O₃, as H or muonium is observed to be, while DD-PBE0 and HISS put its (+1/−1) level 0.3 eV under β-Ga₂O₃'s conduction edge. In dense amorphous InGaZnO₄ each method makes the lowest H⁺ stabler than the lowest H⁻ up to the conduction edge, in all eight cells, and in HSE06 no neutral atom was stable at any of 58 sites, as measured carriers and muons imply. A hydroxyl beside two trapped electrons, which was searched after that check, is stabler than the cell's lowest H⁺ at the edge in one of them in DD-PBE0 and HISS, and in none in r²SCAN or HSE06. With no bar set, H⁻'s filled level there (at the 50 or so sites where it stood out from the valence band) was on average 27% shallower in HSE06 than a measured state that grows with H but may be OH's, and 3 to 6% deeper in HISS and DD-PBE0. Five of hydrogen's harmonic wavenumbers in crystalline ZnO and In₂O₃ were 5.3% from measured ones in r²SCAN (root mean square, with the stretches' anharmonicity taken out), which just misses our bar of 5%. HSE06's gap of amorphous InGaZnO₄ is 21% under measured ones, and DD-PBE0's and HISS's are 8 to 9% over.", "cell": {"atoms": "In36 Ga12 Zn24 O96", "side_Å": 13.01, "film's_density_g/cm³": 6.19}, "site": "cell 5, site 82, an O that was chosen at random, apart from its cell's others", "cell's_gap_eV": {"r²SCAN": 1.22, "HSE06": 2.31, "DD-PBE0": 3.1, "HISS": 3.22, "HSE06, relaxed": 2.38}, "calculated_static_permittivity_in_the_correction": 13.9, "charges": [{"charge": "+1", "starting_structures": "56, of which 7 went to another place or bonding", "hydrogen_is": "a hydroxyl", "hydrogen": [{"nearest_O_Å": 0.977, "next_O_Å": 2.04, "between_those_O_Å": 3.01, "nearest_O's_metals": "In at 2.14 Å (6 O), In at 2.31 Å (6 O), In at 2.46 Å (6 O)", "Bader_charge_e": 0.59}], "from_the_chosen_site_Å": 1.4, "film's_change": {"furthest_move": "O by 0.85 Å", "move_over_0.5_Å": "7 O and 1 Ga", "bonds_broken": "3 In–O, 1 Ga–O and 1 Zn–O", "bonds_made": "3 In–O, 2 Ga–O and 1 Zn–O"}, "atoms_within_3.5_Å_xyz": "H 0.00 0.00 0.00; O 0.18 0.73 -0.62; O -0.58 -1.67 1.02; O 1.18 0.84 1.95; In -1.19 0.52 -2.25; In -0.58 -0.22 2.60; In 2.12 0.28 -1.78; Ga -0.67 -2.68 -0.59; In 1.31 2.53 0.62; O -0.99 -1.78 -2.20; O -2.14 1.06 2.01; O 2.85 -1.25 -0.48; O 2.95 1.47 -0.19; O -3.11 0.43 -1.16; In 3.10 -0.03 1.34; O 0.68 0.22 -3.32", "H's_wavenumbers_cm⁻¹": [3514, 938, 842], "formation_energy_eV": {"r²SCAN": -1.28, "HSE06": -1.05, "DD-PBE0": -0.71, "HISS": -0.57, "HSE06, relaxed": -1.03}, "of_which_the_images'_correction_in_r²SCAN_eV": 0.09}, {"charge": "0", "searched_without": "any start from the hydroxyl beside trapped electrons, which with one electron may be a form too, and the lowest", "starting_structures": "2, of which 1 trapped their charge elsewhere in the film and 1 gave electrons to the conduction band", "no_form": "r²SCAN found none here, and the hybrids weren't tried."}, {"charge": "−1", "searched_as": "H⁻ on metal", "starting_structures": "45, of which 6 went to another place or bonding and 9 gave electrons to the conduction band", "hydrogen_is": "H on metal", "hydrogen": [{"nearest_O_Å": 2.642, "its_metals": "Ga at 1.58 Å (3 O), In at 2.24 Å (5 O)", "Bader_charge_e": -0.43}], "from_the_chosen_site_Å": 2.48, "film's_change": {"furthest_move": "O by 1.26 Å", "move_over_0.5_Å": "3 O", "bonds_broken": "1 In–O and 1 Ga–O", "bonds_made": "4 In–O"}, "atoms_within_3.5_Å_xyz": "H 0.00 0.00 0.00; Ga 0.21 -1.56 -0.11; In -0.22 1.75 -1.38; O -2.16 1.48 -0.36; O -0.13 -1.72 -2.00; O 1.23 2.38 -0.06; O 0.89 -0.99 2.40; O -1.03 -2.68 0.69; O 1.85 -2.34 0.11; O 1.54 1.01 -2.48; Zn -3.16 -0.23 0.17; Zn -0.94 -1.74 2.64; Zn 1.47 -0.90 -2.87; In 2.96 1.45 -0.94; O -1.54 1.01 -2.94; O -2.71 -0.94 2.00", "H's_wavenumbers_cm⁻¹": [1836, 755, 566], "highest_filled_Kohn–Sham_level_with_over_8%_on_H,_where_near_or_over_the_valence_edge_eV": {"HISS": -3.0, "HSE06, relaxed": -2.16}, "formation_energy_eV": {"r²SCAN": 1.01, "HSE06": 0.96, "DD-PBE0": 0.61, "HISS": 0.62, "HSE06, relaxed": 0.95}, "of_which_the_images'_correction_in_r²SCAN_eV": 0.08, "to_add_for_a_free_energy_eV": {"for its H, against 0.05 bar of H₂": {"100 °C": 0.31}}}, {"charge": "−1", "searched_as": "a hydroxyl beside two trapped electrons", "starting_structures": "97, of which 57 gave electrons to the conduction band, 6 went to another place or bonding and 6 trapped their charge elsewhere in the film", "hydrogen_is": "a hydroxyl", "hydrogen": [{"nearest_O_Å": 0.966, "next_O_Å": 2.08, "between_those_O_Å": 2.71, "nearest_O's_metals": "Ga at 1.84 Å (4 O), In at 2.21 Å (6 O)", "Bader_charge_e": 0.6}], "trapped_electrons": {"of_the_highest_filled_level": "In with 3 O has 25% (and gains 0.83 e), Zn with 3 O has 14% (and gains 0.27 e)", "closest_of_those_metals": "In–Zn at 2.67 Å, against 3.25 in the perfect film"}, "from_the_chosen_site_Å": 2.1, "film's_change": {"furthest_move": "O by 3.24 Å", "move_over_0.5_Å": "6 O, 1 Zn and 1 In", "bonds_broken": "3 In–O, 1 Ga–O and 5 Zn–O", "bonds_made": "5 In–O, 1 Ga–O and 2 Zn–O"}, "atoms_within_3.5_Å_xyz": "H 0.00 0.00 0.00; O -0.42 -0.30 -0.82; O 0.37 -1.29 1.58; Ga -0.23 -2.13 -0.92; O 0.71 2.20 -0.87; In -0.78 1.43 -2.13; In 0.00 0.41 2.71; O -1.53 1.66 1.94; O 1.70 1.55 1.98; Zn -1.46 -2.09 1.81; O 3.09 -0.43 -0.45; In 2.42 1.16 -1.68; O 1.40 -2.82 -0.63; O -2.75 1.26 -1.18; In 2.25 -2.26 1.22; O 1.00 0.75 -3.25; O -1.53 -3.13 -0.08", "H's_wavenumbers_cm⁻¹": [3718, 868, 606], "trapped_electrons'_Kohn–Sham_level_eV": {"r²SCAN": -0.31, "HSE06": -0.89, "DD-PBE0": -1.62, "HISS": -1.4, "HSE06, relaxed": -0.94}, "formation_energy_eV": {"r²SCAN": 0.84, "HSE06": 0.71, "DD-PBE0": 0.38, "HISS": 0.5, "HSE06, relaxed": 0.69}, "of_which_the_images'_correction_in_r²SCAN_eV": 0.08, "relaxed_at_+1,_in_r²SCAN_at_the_lower_cutoff": {"over_the_form_given_at_+1_eV": 0.92, "film's_furthest_atom_from_its_first_place_Å": 3.21}}], "level_(+1/−1)_from_the_conduction_edge_eV": {"r²SCAN": 1.06, "HSE06": 0.88, "DD-PBE0": 0.54, "HISS": 0.53, "HSE06, relaxed": 0.86}, "that_level_with_each_form_at_−1_eV": {"searched as H⁻ on metal": {"r²SCAN": 1.15, "HSE06": 1.01, "DD-PBE0": 0.66, "HISS": 0.59, "HSE06, relaxed": 0.99}, "searched as a hydroxyl beside two trapped electrons": {"r²SCAN": 1.06, "HSE06": 0.88, "DD-PBE0": 0.54, "HISS": 0.53, "HSE06, relaxed": 0.86}}, "stable_charge_at_the_conduction_edge,_before_any_hop": {"r²SCAN": "+1", "HSE06": "+1", "DD-PBE0": "+1", "HISS": "+1", "HSE06, relaxed": "+1"}, "those_methods_agree_on_it": true, "notes": ["In the second form at −1, the film doesn't go back once the defect is undone, but in r²SCAN stays 1.44 eV over where it began."], "note_on_the_runs": "A run of rough relaxations has up to four, with the time of all and the steps of the longest.", "run_times": ["rough r²SCAN relaxations of a search, in our DFT code, 33 runs (168 to 169 atoms): 72 to 746 s each on 8 vCPUs (AMD EPYC).", "relaxations with a learned potential, and not DFT, 2 runs (169 atoms): 5 to 7 s each on one shared H100.", "r²SCAN relaxation and single point, in our DFT code, 6 runs (168 to 169 atoms): 201 to 560 s each on 8 vCPUs (AMD EPYC, Intel Xeon).", "single points in HSE06, DD-PBE0, HISS, with the search for lower states, in our DFT code, 3 runs (168 to 169 atoms): 38 to 53 s each on one H200.", "HSE06 relaxation and single point, in our DFT code, 3 runs (168 to 169 atoms): 24 to 28 s each on one H200.", "r²SCAN force constants by finite differences, in our DFT code, 3 runs (169 atoms): 211 to 991 s each on 8 vCPUs (AMD EPYC, Intel Xeon).", "the molecule H₂ in each method, in our DFT code (2 atoms): 46 s on one H200.", "rough r²SCAN relaxations of a search, in our DFT code, 27 runs (168 to 169 atoms): 216 to 2,709 s each on 4 vCPUs (AMD EPYC, Intel Xeon).", "single points in HSE06, DD-PBE0, HISS, with the search for lower states, in our DFT code (169 atoms): 43 s on one H100.", "HSE06 relaxation and single point, in our DFT code (169 atoms): 29 s on one H100.", "single points in r²SCAN, HSE06, DD-PBE0, HISS, with the search for lower states, in our DFT code (168 atoms): 123 s on one H200.", "single points in HSE06, with the search for lower states, in our DFT code (168 atoms): 37 s on one H200."]}